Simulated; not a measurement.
{"formula": "Cs3La2NpTe6", "space_group": "C2/m", "property": "Bader charges", "method": {"name": "r²SCAN+rVV10, with Bader's analysis of the density", "program": "our DFT code", "known_error": "In our tests on over 100 crystals, our DFT code's and VASP's mean charges of an element differed by 0.01 e in the median, and by about 0.3 e at most, in perchlorates, where our DFT code's match a calculation with all the electrons."}, "notes": ["A Bader charge is not an oxidation state: in a salt it's usually smaller, and in an alloy it also counts how the atoms share the space.", "Our own script averages the atoms' charges, and gives any maximum of the density on a bond between two like atoms of a non-metal or metalloid to those atoms.", "The values leave out spin–orbit coupling.", "The remaining notes are on the crystal's structure and ground state.", "A partly filled 5f shell has several states in r²SCAN, and a calculation can end in one that is up to 0.1 eV per atom above the lowest, with another gap and another ranking of the magnetic orders.", "The ground state's moments on neptunium are the spins alone, without the orbital moments that spin–orbit coupling brings. The real moments on neptunium, and their order, may be quite different, or they may vanish.", "Spin–orbit coupling, which is left out, splits the 5f bands of neptunium, and may change the band gap markedly.", "With moments on an open 5f shell, the gap in r²SCAN+rVV10 was typically one to two thirds of HSE06's in our tests, both without spin–orbit coupling, which may narrow them.", "r²SCAN+rVV10 can choose the wrong magnetic order, or give one to a crystal that really has none."], "caution": "The crystal's structure or ground state is in some doubt; see the notes after the results.", "structure": {"cell": {"a": 8.139, "b": 14.071, "c": 9.26, "beta": 106.94}, "sites": [["Cs", "2a", 0, 0, 0], ["Cs", "4g", 0, 0.3316, 0], ["La", "4h", 0, 0.1663, 0.5], ["Np", "2d", 0, 0.5, 0.5], ["Te", "4i", 0.2375, 0, 0.6981], ["Te", "8j", 0.2303, 0.336, 0.6974]], "relaxed_in": "r²SCAN+rVV10", "starting_structure": "a calculated one from the Alexandria database"}, "values": {"mean_charges_e": {"Cs": 0.76, "La": 1.76, "Np": 1.7, "Te": -1.25}, "mean_basin_volumes_Å3": {"Cs": 41.0, "La": 24.0, "Np": 24.5, "Te": 51.8}}, "ground_state": {"method": "r²SCAN+rVV10", "program": "our DFT code", "energy_above_hull_meV_per_atom": 0, "magnetic_order": "ferromagnetic", "kind_of_order_is_decided_in_this_method": false}, "notes_on_the_results": {"notes": ["The remaining notes are on the crystal's structure and ground state.", "The magnetic order is undecided, since the lowest states are too close to rank with confidence. The spins lie 8.1 Å or more apart and hardly couple, so they would be paramagnetic at all but the lowest temperatures.", "The gap depends on the order: in r²SCAN+rVV10 and on the same k-points, another state, with opposed spins and no net moment, has a gap that is 0.13 eV wider."]}, "run_times": {"this_property": ["Our DFT code, r²SCAN+rVV10 single point with Bader charges (12 atoms, 96 k-points, spin-polarised): 2.6 min on 16 vCPUs (Intel Xeon)."]}}